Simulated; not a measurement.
{"formula": "NaMn(CO3)2", "space_group": "P-1", "property": "relaxed structure and formation energy", "method": {"name": "r²SCAN+U (U = 1.7 eV on Mn)", "program": "dft", "known_error": "On oxides and halides with a U in our tests, it missed measured formation enthalpies by 0.03 eV per atom and volumes by 1% on average. Its competing phases and elements may have used any of our builds. Put on one zero, their energies agreed within 0.13 meV per atom in nine of ten, but about one magnetic run in fifty ended in another state."}, "notes": ["A learned potential took the relaxation's first steps, and DFT finished it. No distortion of lower symmetry was looked for, except any that an order of spins or orbitals brings, so the crystal may be unstable against one.", "The hull is built from a list of measured and predicted phases of these elements, in the same method. Most of those were relaxed by a learned potential and then loosely by DFT, which in a few left the potential's cell as it was.", "The energies of the metals with a U, and of O₂, F₂ and Cl₂, each have a shift that is fitted to measured formation enthalpies.", "A label such as O1 counts that element's sites, in the structure's order.", "The formation energy is relative to bcc Na, Mn's fitted energy, graphite and O₂'s fitted energy.", "Its gap is called direct or indirect in the zone of the magnetic cell, which is twice as large as the crystal's primitive cell and folds its bands.", "In our tests on oxides, the gap in r²SCAN with a U missed measured ones by 0.5 eV on average, and was about as often too wide as too narrow.", "r²SCAN+U can choose the wrong magnetic order, or give one to a crystal that really has none."], "caution": "Some of these results are doubtful; see the notes after them.", "values": {"formation_energy_eV_per_atom": -1.812, "energy_above_hull_meV_per_atom": 0, "band_gap_eV": 1.53, "gap_is_direct": false, "least_direct_gap_eV": 1.57, "density_g_per_cm3": 3.15, "volume_Å3_per_atom": 10.43, "magnetic_order": "antiferromagnetic", "kind_of_order_is_decided_in_this_method": true, "net_moment_μB_per_formula_unit": 0.0, "dimensions_of_bonding": 3, "is_polar": false, "nearest_neighbours_Å": {"C–O": 1.26, "Mn–O": 1.95, "Na–O": 2.35}, "neighbours": {"Na": "6 O (2 at 2.35, 2 at 2.40 and 2 at 2.41 Å) [NaO₆ octahedron, angles 82 to 98°; 2 more O at 3.14 Å]", "Mn": "6 O (4 at 1.95 and 2 at 2.21 Å) [MnO₆ octahedron, uneven bonds]", "C": "3 O (1 at 1.26 and 2 at 1.30 Å)", "O1": "1 C at 1.30 Å, 1 Mn at 1.95 Å (C–O–Mn 127°) and 1 Na at 2.41 Å", "O2": "1 C at 1.30 Å, 1 Mn at 1.95 Å (C–O–Mn 125°) and 1 Na at 2.40 Å", "O3": "1 C at 1.26 Å, 1 Mn at 2.21 Å and 1 Na at 2.35 Å"}, "shortest_distances_of_other_pairs_Å": {"Na–Mn": 3.76}, "lowest_mixture_of_other_formulas": [{"formula": "NaMn3(CO3)4", "space_group": "R32", "share_of_atoms": 0.4, "formation_energy_eV_per_atom": -1.815, "structure_is_from": "Alexandria"}, {"formula": "Na2C2O5", "space_group": "P-1", "share_of_atoms": 0.36, "formation_energy_eV_per_atom": -1.802, "structure_is_from": "our own calculations"}, {"formula": "CO2", "space_group": "Pa-3", "share_of_atoms": 0.12, "formation_energy_eV_per_atom": -1.463, "structure_is_from": "the Materials Project"}, {"formula": "MnO2", "space_group": "P4_2/mnm", "share_of_atoms": 0.12, "formation_energy_eV_per_atom": -1.836, "structure_is_from": "the Materials Project"}], "energy_above_that_mixture_meV_per_atom": -42}, "structure": {"cell": {"a": 4.626, "b": 4.785, "c": 5.907, "alpha": 91.31, "beta": 111.52, "gamma": 118.05}, "sites": [["Na", "1a", 0, 0, 0], ["Mn", "1g", 0, 0.5, 0.5], ["C", "2i", 0.4832, 0.2518, 0.7162], ["O", "2i", 0.223, 0.2888, 0.7173], ["O", "2i", 0.2378, 0.4968, 0.2889], ["O", "2i", 0.4672, 0.9839, 0.7325]], "relaxed_in": "r²SCAN+U (U = 1.7 eV on Mn)", "before_relaxation": {"source": "a calculated one, made by putting other elements into a structure from the Materials Project or the Crystallography Open Database and relaxing it with the learned potential PET-OMat", "space_group": "P-1", "cell": {"a": 4.705, "b": 4.873, "c": 6.037, "alpha": 90.71, "beta": 111.91, "gamma": 118.39}, "sites": [["Na", "1a", 0, 0, 0], ["Mn", "1g", 0, 0.5, 0.5], ["C", "2i", 0.4827, 0.2508, 0.7147], ["O", "2i", 0.2261, 0.2887, 0.7175], ["O", "2i", 0.2385, 0.4995, 0.2902], ["O", "2i", 0.4633, 0.9829, 0.729]]}}, "notes_on_the_results": {"notes": ["Through its 6 O, Na shares corners with 6 Mn and 6 C. Through its 6 O, Mn shares corners with 6 Na and 6 C. Through its 3 O, C shares corners with 3 Na and 3 Mn.", "No other structure of this formula was found to lie lower.", "The relaxed crystal is itself among the listed phases, one built by analogy with a form of LiMnC₂O₆.", "Occupations of the d shells' natural orbitals, out of 1 for each spin, with U = 1.7 eV on Mn: Mn, majority 1.00, 0.99 × 2, 0.98, 0.46 and minority 0.23, 0.14, 0.07, 0.06, 0.04.", "The electrons with a U may settle in several states, and this is the lowest that a search found in this cell."]}, "run_times": {"relaxation_and_ground_state": ["The learned potential PET-OMat, first guess at the structure, which DFT may not use (10 atoms): 15 s on 4 vCPUs (AMD EPYC).", "r²SCAN+U single point, 11 runs (spin-polarised): from 7 s (20 atoms, 24 k-points, light settings) to 60 s (10 atoms, 384 k-points) on 4 vCPUs, summing to 3.2 min.", "r²SCAN+U single point, 7 runs (20 atoms, spin-polarised, light settings): from 3 s to 10 s (both of those: 48 k-points) on 16 vCPUs, summing to 42 s.", "r²SCAN+U search for the lowest filling of the orbitals, 2 runs (spin-polarised, light settings): 5 s (10 atoms, 36 k-points) and 13 s (20 atoms, 18 k-points) on 4 vCPUs (Intel Xeon).", "r²SCAN+U relaxation (10 atoms, 80 k-points, spin-polarised, 9 steps): 29 s on 4 vCPUs (Intel Xeon 6975P-C).", "r²SCAN+U single point with band energies (20 atoms, 192 k-points, bands at 188 k-points, spin-polarised): 72 s on 16 vCPUs (Intel Xeon).", "r²SCAN+U single point with band energies, 2 runs (20 atoms, 192 k-points, spin-polarised): 49 s (bands at 15 k-points) and 58 s (bands at 45 k-points) on 4 vCPUs (Intel Xeon 6975P-C).", "Together these used 54 vCPU-minutes."]}}